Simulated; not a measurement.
{"formula": "TiCrIrGa", "space_group": "F-43m", "property": "magnetic moments under pressure", "method": {"name": "r²SCAN, from cells of slightly less and more volume with the shape and atoms relaxed, at 0 K", "program": "dft", "known_error": "In our tests of r²SCAN on three strongly magnetic metals, the net moment's fall with pressure was within 12% of the measured one in two of them, but three times too small in YFe₂, and in 29 crystals whose d ln m/d ln V was 1 or more, another meta-GGA found no magnetic order in half, and typically differed by a factor of two in the rest."}, "notes": ["The values leave out spin–orbit coupling.", "The remaining notes are on the crystal's structure and ground state.", "r²SCAN puts the magnetic metals Cr, Fe and Co too low in energy beside many of their compounds, so one that has been made can seem unstable, most of all where that element is among its competing phases.", "r²SCAN can give a metal moments that are too large, or that the real one lacks, and can choose the wrong order."], "caution": "Some of these results are doubtful; see the notes after them.", "structure": {"cell": {"a": 6.091}, "sites": [["Ti", "4a", 0, 0, 0], ["Cr", "4c", 0.25, 0.25, 0.25], ["Ir", "4d", 0.75, 0.75, 0.75], ["Ga", "4b", 0.5, 0.5, 0.5]], "relaxed_in": "r²SCAN", "starting_structure": "a calculated one from the Open Quantum Materials Database"}, "values": {"log_moment_slope_with_log_volume": null, "hydrostatic_bulk_modulus_GPa": 161}, "ground_state": {"method": "r²SCAN", "program": "dft", "energy_above_hull_meV_per_atom": 96, "magnetic_order": "antiferromagnetic", "kind_of_order_is_decided_in_this_method": false}, "notes_on_the_results": {"notes": ["With 2% less and more volume (steps of 0.02 in ln V), and the shape and atoms relaxed, in the same magnetic order, the pressure changes by +3.85 and −2.60 GPa, which is a bulk modulus of 161 GPa.", "The integral of the spin density's size, which is 0.82 μB per atom, changes by −4.71% when squeezed and by +12.86% when stretched. Those make no single slope, as where the spin state changes. The squeezed side alone gives a d ln m/d ln V of 2.35 and the stretched side 6.43, and neither counts as a result.", "Its elastic constants didn't settle whether the structure is mechanically stable, and these results are for it with its symmetry kept.", "The remaining notes are on the crystal's structure and ground state.", "The magnetic order is undecided, since the lowest states are too close to rank with confidence.", "In its magnetic order, a distortion strains the crystal by up to 0.3% and shifts atoms by up to 0.06 Å, which is averaged out in the structure that is given.", "Spin–orbit coupling takes the ground state's density of states at the Fermi level from 0.61 to 0.31 per eV per atom. So large a change may come from a sharp peak, and is then unreliable."]}, "run_times": {"this_property": ["r²SCAN relaxation in a fixed cell, 5 runs (16 atoms, 432 k-points, spin-polarised): from 38 s (6 steps) to 94 s (5 steps) on 16 vCPUs, summing to 5.9 min."]}}